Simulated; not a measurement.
{"formula": "Rb3W2Cl9", "space_group": "P6_3/mmc", "property": "shifts of the vibrations at Γ with pressure", "method": {"name": "harmonic modes at Γ, from force constants by displacements in r²SCAN+U+rVV10, in cells with 2% less and more volume, with the shape and atoms relaxed, in the same magnetic order", "program": "The DFT code, with our own scripts for the modes and their slopes", "known_error": "We haven't tested a magnet's slopes against measurement, but in 14 insulators without moments, half of 62 measured slopes, all under 10 cm⁻¹ per GPa, were met within 0.4."}, "notes": ["A Grüneisen parameter is −d ln ν/d ln V, and a slope is that times the frequency over the bulk modulus, both at zero pressure and 0 K.", "Under 50 cm⁻¹ neither a Grüneisen parameter nor a slope counts as a value, since a small error in the forces can change them much.", "In our tests, two codes' Grüneisen parameters differed by up to 0.15 for lines above 170 cm⁻¹, and mostly by up to 0.4 for those from 90 to 150, and none under 90 was compared. For a line near 90 cm⁻¹ that pressure softens fast, they were −5.9 and −4.4.", "Polar modes are taken at their transverse frequencies.", "The magnetic order lowers the symmetry, and so splits some lines. Their means are given.", "The values leave out spin–orbit coupling.", "The remaining notes are on the crystal's structure and ground state.", "The magnetic orders were compared without spin–orbit coupling, which is strong on W, and can change which is lowest.", "r²SCAN+U+rVV10 can choose the wrong magnetic order, or give one to a crystal that really has none."], "caution": "The crystal's structure or ground state is in some doubt; see the notes after the results.", "structure": {"cell": {"a": 7.056, "c": 17.546}, "sites": [["Rb", "2b", 0, 0, 0.25], ["Rb", "4f", "1/3", "2/3", 0.0697], ["W", "4f", "1/3", "2/3", 0.6651], ["Cl", "6h", 0.4993, 0.9986, 0.25], ["Cl", "12k", 0.1698, 0.3396, 0.5888]], "relaxed_in": "r²SCAN+U+rVV10 (U = 3 eV on W)", "starting_structure": "a calculated one from the Materials Cloud three-dimensional crystals database, as copied in the data set Massive Atomic Diversity"}, "values": {"highest_mode_slope_cm-1_per_GPa": 10.1, "highest_mode_gruneisen_parameter": 0.54, "least_gruneisen_parameter_of_modes_from_50_cm-1": 0.14, "modes": [{"frequency_cm-1": 23, "symmetry": "E2u", "allowed_in": "neither Raman nor infrared", "gruneisen_parameter": null, "slope_cm-1_per_GPa": null, "kinetic_energy_and_motion": "Cl 42%, Rb 40%, W 17%; turns W₂Cl₉ groups"}, {"frequency_cm-1": 25, "symmetry": "E2g", "allowed_in": "Raman", "gruneisen_parameter": null, "slope_cm-1_per_GPa": null, "kinetic_energy_and_motion": "W 47%, Cl 35%, Rb 18%; shifts W₂Cl₉ groups"}, {"frequency_cm-1": 36, "symmetry": "A2g", "allowed_in": "neither Raman nor infrared", "gruneisen_parameter": null, "slope_cm-1_per_GPa": null, "kinetic_energy_and_motion": "Cl 100%; turns W₂Cl₉ groups"}, {"frequency_cm-1": 39, "symmetry": "E1g", "allowed_in": "Raman", "gruneisen_parameter": null, "slope_cm-1_per_GPa": null, "kinetic_energy_and_motion": "Cl 64%, W 31%; turns W₂Cl₉ groups"}, {"frequency_cm-1": 41, "symmetry": "B1g", "allowed_in": "neither Raman nor infrared", "gruneisen_parameter": null, "slope_cm-1_per_GPa": null, "kinetic_energy_and_motion": "W 39%, Rb 33%, Cl 29%; shifts W₂Cl₉ groups"}, {"frequency_cm-1": 49, "symmetry": "B1u", "allowed_in": "neither Raman nor infrared", "gruneisen_parameter": null, "slope_cm-1_per_GPa": null, "kinetic_energy_and_motion": "Cl 100%; turns W₂Cl₉ groups"}, {"frequency_cm-1": 52, "symmetry": "E1u", "allowed_in": "infrared", "gruneisen_parameter": 2.7, "slope_cm-1_per_GPa": 7.7, "kinetic_energy_and_motion": "Rb 79%"}, {"frequency_cm-1": 56, "symmetry": "B2u", "allowed_in": "neither Raman nor infrared", "gruneisen_parameter": 2.3, "slope_cm-1_per_GPa": 7.1, "kinetic_energy_and_motion": "Rb 59%, Cl 21%, W 20%"}, {"frequency_cm-1": 57, "symmetry": "E1g", "allowed_in": "Raman", "gruneisen_parameter": 2.5, "slope_cm-1_per_GPa": 7.8, "kinetic_energy_and_motion": "Rb 94%"}, {"frequency_cm-1": 57, "symmetry": "E2g", "allowed_in": "Raman", "gruneisen_parameter": 2.4, "slope_cm-1_per_GPa": 7.6, "kinetic_energy_and_motion": "Rb 96%"}, {"frequency_cm-1": 57, "symmetry": "A2u", "allowed_in": "infrared", "gruneisen_parameter": 2.8, "slope_cm-1_per_GPa": 8.8, "kinetic_energy_and_motion": "Rb 85%"}, {"frequency_cm-1": 61, "symmetry": "B1g", "allowed_in": "neither Raman nor infrared", "gruneisen_parameter": 2.4, "slope_cm-1_per_GPa": 7.9, "kinetic_energy_and_motion": "Rb 74%, W 21%"}, {"frequency_cm-1": 63, "symmetry": "E2u", "allowed_in": "neither Raman nor infrared", "gruneisen_parameter": 2.7, "slope_cm-1_per_GPa": 9.4, "kinetic_energy_and_motion": "Rb 58%, Cl 22%, W 20%"}, {"frequency_cm-1": 64, "symmetry": "A1g", "allowed_in": "Raman", "gruneisen_parameter": 1.9, "slope_cm-1_per_GPa": 6.8, "kinetic_energy_and_motion": "Rb 94%"}, {"frequency_cm-1": 66, "symmetry": "E2g", "allowed_in": "Raman", "gruneisen_parameter": 2.0, "slope_cm-1_per_GPa": 7.3, "kinetic_energy_and_motion": "Rb 78%"}, {"frequency_cm-1": 67, "symmetry": "B1g", "allowed_in": "neither Raman nor infrared", "gruneisen_parameter": 1.9, "slope_cm-1_per_GPa": 6.8, "kinetic_energy_and_motion": "Rb 91%"}, {"frequency_cm-1": 67, "symmetry": "E1u", "allowed_in": "infrared", "gruneisen_parameter": 2.0, "slope_cm-1_per_GPa": 7.3, "kinetic_energy_and_motion": "Rb 82%"}, {"frequency_cm-1": 70, "symmetry": "A2u", "allowed_in": "infrared", "gruneisen_parameter": 2.1, "slope_cm-1_per_GPa": 8.0, "kinetic_energy_and_motion": "Rb 86%"}, {"frequency_cm-1": 80, "symmetry": "B2g", "allowed_in": "neither Raman nor infrared", "gruneisen_parameter": 1.4, "slope_cm-1_per_GPa": 6.4, "kinetic_energy_and_motion": "Cl 100%; bends W₂Cl₉ groups"}, {"frequency_cm-1": 82, "symmetry": "E2g", "allowed_in": "Raman", "gruneisen_parameter": 1.2, "slope_cm-1_per_GPa": 5.5, "kinetic_energy_and_motion": "Cl 92%; bends W₂Cl₉ groups"}, {"frequency_cm-1": 87, "symmetry": "A1g", "allowed_in": "Raman", "gruneisen_parameter": 2.1, "slope_cm-1_per_GPa": 9.9, "kinetic_energy_and_motion": "W 64%, Cl 30%; bends W₂Cl₉ groups"}, {"frequency_cm-1": 89, "symmetry": "A1u", "allowed_in": "neither Raman nor infrared", "gruneisen_parameter": 2.0, "slope_cm-1_per_GPa": 9.8, "kinetic_energy_and_motion": "Cl 100%; bends W₂Cl₉ groups"}, {"frequency_cm-1": 92, "symmetry": "B2u", "allowed_in": "neither Raman nor infrared", "gruneisen_parameter": 1.1, "slope_cm-1_per_GPa": 5.4, "kinetic_energy_and_motion": "W 48%, Rb 37%; bends W₂Cl₉ groups"}, {"frequency_cm-1": 92, "symmetry": "E1u", "allowed_in": "infrared", "gruneisen_parameter": 1.9, "slope_cm-1_per_GPa": 9.4, "kinetic_energy_and_motion": "Cl 91%; bends W₂Cl₉ groups"}, {"frequency_cm-1": 120, "symmetry": "E1g", "allowed_in": "Raman", "gruneisen_parameter": 0.7, "slope_cm-1_per_GPa": 4.3, "kinetic_energy_and_motion": "Cl 64%, W 35%; bends W₂Cl₉ groups"}, {"frequency_cm-1": 124, "symmetry": "E2u", "allowed_in": "neither Raman nor infrared", "gruneisen_parameter": 1.0, "slope_cm-1_per_GPa": 6.9, "kinetic_energy_and_motion": "Cl 79%, W 20%; bends W₂Cl₉ groups"}, {"frequency_cm-1": 129, "symmetry": "A2g", "allowed_in": "neither Raman nor infrared", "gruneisen_parameter": 0.8, "slope_cm-1_per_GPa": 5.3, "kinetic_energy_and_motion": "Cl 100%; bends W₂Cl₉ groups"}, {"frequency_cm-1": 131, "symmetry": "B1u", "allowed_in": "neither Raman nor infrared", "gruneisen_parameter": 0.9, "slope_cm-1_per_GPa": 6.2, "kinetic_energy_and_motion": "Cl 100%; bends W₂Cl₉ groups"}, {"frequency_cm-1": 139, "symmetry": "E1u", "allowed_in": "infrared", "gruneisen_parameter": 0.9, "slope_cm-1_per_GPa": 6.9, "kinetic_energy_and_motion": "Cl 93%; bends W₂Cl₉ groups"}, {"frequency_cm-1": 142, "symmetry": "E2u", "allowed_in": "neither Raman nor infrared", "gruneisen_parameter": 0.8, "slope_cm-1_per_GPa": 6.5, "kinetic_energy_and_motion": "Cl 78%, W 21%; bends W₂Cl₉ groups"}, {"frequency_cm-1": 144, "symmetry": "E2g", "allowed_in": "Raman", "gruneisen_parameter": 1.0, "slope_cm-1_per_GPa": 7.8, "kinetic_energy_and_motion": "Cl 91%; bends W₂Cl₉ groups"}, {"frequency_cm-1": 146, "symmetry": "E1g", "allowed_in": "Raman", "gruneisen_parameter": 1.1, "slope_cm-1_per_GPa": 8.6, "kinetic_energy_and_motion": "Cl 88%; bends W₂Cl₉ groups"}, {"frequency_cm-1": 151, "symmetry": "E2g", "allowed_in": "Raman", "gruneisen_parameter": 0.9, "slope_cm-1_per_GPa": 7.5, "kinetic_energy_and_motion": "Cl 93%; bends W₂Cl₉ groups"}, {"frequency_cm-1": 152, "symmetry": "E1u", "allowed_in": "infrared", "gruneisen_parameter": 0.8, "slope_cm-1_per_GPa": 6.8, "kinetic_energy_and_motion": "Cl 90%; bends W₂Cl₉ groups"}, {"frequency_cm-1": 153, "symmetry": "A2u", "allowed_in": "infrared", "gruneisen_parameter": 0.7, "slope_cm-1_per_GPa": 6.3, "kinetic_energy_and_motion": "Cl 84%; bends W₂Cl₉ groups"}, {"frequency_cm-1": 162, "symmetry": "B1g", "allowed_in": "neither Raman nor infrared", "gruneisen_parameter": 0.9, "slope_cm-1_per_GPa": 8.2, "kinetic_energy_and_motion": "Cl 91%; bends W₂Cl₉ groups"}, {"frequency_cm-1": 162, "symmetry": "A1g", "allowed_in": "Raman", "gruneisen_parameter": 0.9, "slope_cm-1_per_GPa": 7.8, "kinetic_energy_and_motion": "Cl 88%; bends W₂Cl₉ groups"}, {"frequency_cm-1": 164, "symmetry": "B2u", "allowed_in": "neither Raman nor infrared", "gruneisen_parameter": 0.8, "slope_cm-1_per_GPa": 6.9, "kinetic_energy_and_motion": "Cl 86%; bends W₂Cl₉ groups"}, {"frequency_cm-1": 206, "symmetry": "E1g", "allowed_in": "Raman", "gruneisen_parameter": 0.31, "slope_cm-1_per_GPa": 3.5, "kinetic_energy_and_motion": "Cl 93%; stretches W–Cl antisymmetrically"}, {"frequency_cm-1": 206, "symmetry": "E2u", "allowed_in": "neither Raman nor infrared", "gruneisen_parameter": 0.3, "slope_cm-1_per_GPa": 3.4, "kinetic_energy_and_motion": "Cl 94%; stretches W–Cl antisymmetrically"}, {"frequency_cm-1": 227, "symmetry": "A2u", "allowed_in": "infrared", "gruneisen_parameter": 0.16, "slope_cm-1_per_GPa": 2.0, "kinetic_energy_and_motion": "Cl 81%, W 19%; stretches W–Cl"}, {"frequency_cm-1": 237, "symmetry": "B1g", "allowed_in": "neither Raman nor infrared", "gruneisen_parameter": 0.14, "slope_cm-1_per_GPa": 1.8, "kinetic_energy_and_motion": "Cl 83%, W 17%; stretches W–Cl"}, {"frequency_cm-1": 266, "symmetry": "E2g", "allowed_in": "Raman", "gruneisen_parameter": 0.44, "slope_cm-1_per_GPa": 6.4, "kinetic_energy_and_motion": "Cl 92%; stretches W–Cl"}, {"frequency_cm-1": 266, "symmetry": "E1u", "allowed_in": "infrared", "gruneisen_parameter": 0.44, "slope_cm-1_per_GPa": 6.5, "kinetic_energy_and_motion": "Cl 91%; stretches W–Cl"}, {"frequency_cm-1": 287, "symmetry": "A1g", "allowed_in": "Raman", "gruneisen_parameter": 0.66, "slope_cm-1_per_GPa": 10.4, "kinetic_energy_and_motion": "Cl 91%; stretches W–Cl symmetrically"}, {"frequency_cm-1": 287, "symmetry": "B2u", "allowed_in": "neither Raman nor infrared", "gruneisen_parameter": 0.66, "slope_cm-1_per_GPa": 10.4, "kinetic_energy_and_motion": "Cl 90%; stretches W–Cl symmetrically"}, {"frequency_cm-1": 300, "symmetry": "E1g", "allowed_in": "Raman", "gruneisen_parameter": 0.42, "slope_cm-1_per_GPa": 7.0, "kinetic_energy_and_motion": "Cl 85%; stretches W–Cl antisymmetrically"}, {"frequency_cm-1": 303, "symmetry": "E2g", "allowed_in": "Raman", "gruneisen_parameter": 0.42, "slope_cm-1_per_GPa": 7.0, "kinetic_energy_and_motion": "Cl 81%, W 19%; stretches W–Cl antisymmetrically"}, {"frequency_cm-1": 306, "symmetry": "E2u", "allowed_in": "neither Raman nor infrared", "gruneisen_parameter": 0.51, "slope_cm-1_per_GPa": 8.5, "kinetic_energy_and_motion": "Cl 85%; stretches W–Cl antisymmetrically"}, {"frequency_cm-1": 309, "symmetry": "E1u", "allowed_in": "infrared", "gruneisen_parameter": 0.5, "slope_cm-1_per_GPa": 8.4, "kinetic_energy_and_motion": "Cl 82%, W 18%; stretches W–Cl antisymmetrically"}, {"frequency_cm-1": 318, "symmetry": "A2u", "allowed_in": "infrared", "gruneisen_parameter": 0.46, "slope_cm-1_per_GPa": 8.1, "kinetic_energy_and_motion": "Cl 91%; stretches W–Cl symmetrically"}, {"frequency_cm-1": 333, "symmetry": "B2u", "allowed_in": "neither Raman nor infrared", "gruneisen_parameter": 0.45, "slope_cm-1_per_GPa": 8.3, "kinetic_energy_and_motion": "Cl 89%; stretches W–Cl symmetrically"}, {"frequency_cm-1": 334, "symmetry": "B1g", "allowed_in": "neither Raman nor infrared", "gruneisen_parameter": 0.54, "slope_cm-1_per_GPa": 9.9, "kinetic_energy_and_motion": "Cl 89%; stretches W–Cl symmetrically"}, {"frequency_cm-1": 337, "symmetry": "A1g", "allowed_in": "Raman", "gruneisen_parameter": 0.54, "slope_cm-1_per_GPa": 10.1, "kinetic_energy_and_motion": "Cl 89%; stretches W–Cl symmetrically"}], "bulk_modulus_GPa": 18, "percent_change_of_axes_for_1_percent_of_volume": {"a": 0.29, "c": 0.43}}, "ground_state": {"method": "r²SCAN+U+rVV10", "program": "dft", "energy_above_hull_meV_per_atom": 0, "magnetic_order": "antiferromagnetic"}, "notes_on_the_results": {"notes": ["A separate calculation of its harmonic spectrum, by frozen waves, found no imaginary mode at its own wavevectors.", "The remaining notes are on the crystal's structure and ground state.", "The crystal's relaxation began in space group P6_3/m with 28 atoms in the primitive cell, and ended within 0.03 Å of the higher symmetry of space group P6_3/mmc.", "The lowest calculated mixture of competing phases rests on the fitted energy of W, with which that metal's compounds are usually off by 0.1 eV for each of its atoms, and seldom by over 0.3. Alloys and other metal-rich compounds of W are left out in r²SCAN+U+rVV10, and one of them might lower the mixture.", "A U works against bonds between atoms of Mo or W, and favours moments in their place. In this crystal, atoms of Mo or W have moments, and their polyhedra share edges or faces. Not all such neighbours really bond. But if these do, their moments, their couplings and the gap may be false, and a form with shorter bonds may be more stable.", "The ground state's band edges weren't searched for again with spin–orbit coupling, so its gap with that may be too wide.", "The gap in r²SCAN+U+rVV10 may be too narrow, but a U on Mo or W can also open a gap in a crystal that is really a metal."]}, "run_times": {"this_property": ["r²SCAN+U+rVV10 relaxation in a fixed cell, 7 runs (56 atoms, 36 k-points, spin-polarised): from 61 s (1 step) to 3.5 min (4 steps) on 16 vCPUs (Intel Xeon), summing to 14 min.", "r²SCAN+U+rVV10 finite-difference Γ-point phonons with their ground state, 3 runs (56 atoms, 8 k-points, spin-polarised): 34 to 37 min each on 16 vCPUs (Intel Xeon), summing to 1.8 h.", "Together these used 33 vCPU-hours."]}}